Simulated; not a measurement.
{"formula": "SrSnSb", "space_group": "P4/nmm", "property": "Mössbauer parameters", "of": {"nucleus": "119Sn"}, "method": {"name": "r²SCAN+rVV10", "program": "dft", "known_error": "In our tests its isomer shifts missed 27 measured ones by 0.12 mm/s on average, and its splittings were typically a quarter off, and too large for tin(II)."}, "notes": ["The parameters are for atoms at rest. Velocities are for the γ ray of 23.87 keV. The splitting has the sign of eQVzz, for the excited level's tabulated quadrupole moment Q of −132 mb (Stone, IAEA, INDC(NDS)-0833, 2021).", "The isomer shift is against CaSnO₃ or SnO₂, from the density at the nucleus by a straight line that is fitted to the measured shifts of 27 sites. How well it ranks similar crystals hasn't been tested.", "Spin–orbit coupling is left out, which can move the gradients at and beside Sn and Sb. In our tests it moved some heavy elements' by next to nothing, and Bi's in Bi₂Se₃ by over half."], "structure": {"origin_choice": 2, "cell": {"a": 4.636, "c": 9.524}, "sites": [["Sr", "2c", 0.25, 0.25, 0.1824], ["Sn", "2c", 0.25, 0.25, 0.5411], ["Sb", "2c", 0.25, 0.25, 0.83]], "relaxed_in": "r²SCAN+rVV10", "starting_structure": "a calculated one from the Alexandria database"}, "values": {"sites": {"Sn": {"isomer_shift_mm_per_s": 2.5, "quadrupole_splitting_mm_per_s": 1.53, "Vzz_1e21_V_per_m2": -18.5, "asymmetry": 0, "Vzz_axis": "along c (towards a neighbouring Sb)"}}}, "ground_state": {"method": "r²SCAN+rVV10", "program": "dft", "energy_above_hull_meV_per_atom": 68, "magnetic_order": "none"}, "notes_on_the_results": {"notes": ["By Löwdin's projections, Sn's valence shell holds 1.55 s and 2.41 p electrons, of which the p orbital along the axis of Vzz holds 0.88 electrons, and the two across it 0.77 each on average. These counts move charge from anions to cations, so they compare only between sites with like neighbours, and to about 0.03 electron. In our tests an imbalance of under 0.2 electron followed the gradient poorly. In a few test crystals an s electron was worth about +3.6 mm/s of shift, and a p electron −0.4."]}, "run_times": {"this_property": ["r²SCAN+rVV10 single point with electric field gradients (6 atoms, 1,960 k-points): 8 s on 16 vCPUs (AMD EPYC).", "r²SCAN+rVV10 single point with electric field gradients (6 atoms, 968 k-points): 18 s on 4 vCPUs (AMD EPYC).", "r²SCAN+rVV10 single point (6 atoms, 432 k-points): 16 s on 4 vCPUs (AMD EPYC).", "Together these used 4.4 vCPU-minutes."]}}